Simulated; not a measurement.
{"material": "amorphous Hf₅₄Si₂₈Al₁₃Zr₅ oxide", "family": "amorphous high-κ oxides", "design": {"base": "Hf", "second": "Zr", "second_percent": 5, "third": "Al", "third_percent": 13, "fourth": "Si", "fourth_percent": 28, "nitrogen": 0}, "nominal_atomic_percent": {"Al": 4.43, "Hf": 18.4, "O": 65.93, "Si": 9.54, "Zr": 1.7}, "method": "One cell of this glass, which learned potentials quenched from the melt and DFT then relaxed. One cell's values scatter about the glass's. Springs kept the hot anions from pairing. So fast a quench leaves more disorder than a real glass has, and the composition may really crystallise or unmix. VASP then calculated the cells in r²SCAN+rVV10 at one k-point, without spin. A cell counts as relaxed if no force is over 0.15 eV/Å. A learned potential proposes how the ions follow a strain or a field, and directions in which it slides are pinned. That can leave one cell's modulus a fifth too high. The moduli are Voigt's averages, an upper bound. Neighbours are counted within 1.32 times the cation's usual distance to its three nearest anions, and their means are over the cations. The mean bond length averages each kind of bond's median. The formation energy is from the elements' crystals and molecules, whose runs had their own cutoff and k-meshes, with no correction. The electrons' responses are plain r²SCAN's. The spectrum is of independent electrons on a finer mesh, with the empty bands raised by HSE06's shift. Tauc's line is fitted where α is 30,000 to 200,000 per cm, and no gap is given where it ends well below the cells' lowest transitions. The index is at 633 nm, from ε∞ in a finite field, with that spectrum's dispersion.", "check_against_measurements": {"summary": "Against measurements on dense films and bulk glasses of oxides and oxynitrides, this method's mean error, and its root-mean-square error in a change, were: density 1% low and 5% (45 cases); Young's modulus 18% low and 21% (29 cases); index 1% high and 3% (34 cases); dielectric constant κ 3% low and 37% (76 cases); Tauc gap 13% low and 23% (31 cases, and 1 with no value). Over amorphous materials of all sorts, they were 1% high and 2% for 50 bond lengths, and 1% high and 13% for 53 coordination numbers. No formation energy or thermal conductivity was compared.", "properties": {"density": {"bar": "met", "least_change_taken_as_resolved": "12%"}, "Young's modulus": {"bar": "missed, with an error in a change of 21% (23% among films), against a bar of 11% and 64% for predicting no change", "least_change_taken_as_resolved": "26%"}, "refractive index": {"bar": "missed, with an error in a change of 4.1% among films, against a bar of 3.5% and 19% for predicting no change", "least_change_taken_as_resolved": "7%"}, "dielectric constant κ": {"bar": "missed, with an error in a change of 37% (45% among films), against a bar of 15% and 90% for predicting no change", "least_change_taken_as_resolved": "57%"}, "Tauc gap": {"bar": "missed, with an error in a change of 23%, against a bar of 9% and 39% for predicting no change", "least_change_taken_as_resolved": "26%"}, "mean bond length": {"bar": "missed, with an error in a change of 2.7% among films, against a bar of 2% and 22% for predicting no change", "least_change_taken_as_resolved": "4%"}, "mean coordination number": {"bar": "missed, with an error in a change of 13% (15% among films), against a bar of 10% and 69% for predicting no change", "least_change_taken_as_resolved": "17%"}}}, "atoms_in_the_cell": {"Al": 6, "Hf": 18, "O": 67, "Si": 9, "Zr": 2}, "density_g_per_cm3": 6.349, "youngs_modulus_gpa": 124.985, "mean_coordination": 5.429, "mean_bond_length_angstrom": 1.977, "formation_energy_ev_per_atom": -3.415, "static_dielectric_constant": 11.412, "refractive_index": 1.876, "tauc_gap_ev": 5.731, "bulk_modulus_gpa": 109.837, "shear_modulus_gpa": 47.691, "electronic_dielectric_constant": 3.436, "hse06_gap_between_levels_at_gamma_ev": 5.395, "failures": [], "structure_from_the_learned_potential": {"cubic_cell_side_angstrom": 10.872, "positions_angstrom": {"Al": [[5.105, 0.313, 3.159], [0.79, 7.003, 8.137], [8.691, 9.429, 3.386], [0.104, 10.603, 10.255], [9.408, 1.046, 1.793], [2.776, 9.618, 8.467]], "Hf": [[5.917, 8.11, 9.589], [10.261, 2.763, 4.358], [6.944, 0.031, 0.338], [1.029, 4.103, 1.748], [9.749, 3.045, 10.451], [3.103, 2.939, 3.902], [3.894, 7.288, 6.692], [8.588, 3.658, 6.828], [1.902, 2.091, 9.681], [8.621, 9.408, 8.192], [8.855, 5.901, 3.513], [7.023, 2.946, 3.808], [6.171, 7.926, 2.255], [3.259, 9.845, 0.569], [4.342, 2.197, 0.975], [2.913, 7.321, 3.0], [6.56, 9.436, 5.415], [4.51, 5.024, 9.902]], "O": [[5.082, 3.824, 4.021], [5.695, 3.967, 8.671], [10.807, 0.816, 4.616], [1.676, 6.205, 1.538], [3.119, 10.544, 7.043], [9.196, 1.825, 6.085], [5.45, 4.028, 0.649], [1.902, 9.12, 2.364], [4.163, 8.291, 1.751], [7.393, 4.593, 2.655], [0.395, 6.726, 9.886], [8.546, 1.343, 0.259], [3.097, 7.779, 4.868], [5.063, 6.464, 3.23], [5.249, 8.647, 6.653], [10.52, 8.054, 1.253], [10.663, 3.872, 6.064], [8.295, 10.402, 1.971], [7.46, 2.168, 8.182], [4.807, 6.724, 8.546], [8.244, 5.579, 7.126], [3.17, 1.969, 5.611], [6.804, 2.523, 5.823], [10.012, 3.749, 8.41], [2.089, 8.345, 10.787], [3.665, 1.309, 2.944], [3.569, 3.127, 10.074], [9.561, 6.711, 5.156], [7.637, 8.029, 3.811], [1.715, 10.573, 9.495], [1.215, 5.449, 7.537], [8.426, 10.425, 4.803], [7.086, 10.076, 9.365], [2.788, 0.981, 0.4], [6.145, 1.68, 2.562], [1.17, 3.068, 3.571], [2.219, 8.026, 7.837], [7.884, 8.222, 6.617], [2.955, 3.495, 1.819], [7.998, 6.862, 1.614], [5.85, 9.583, 3.429], [10.419, 4.984, 2.93], [7.736, 3.601, 10.2], [0.917, 3.656, 10.613], [10.766, 1.411, 9.791], [4.843, 5.757, 5.831], [5.032, 1.376, 7.427], [5.071, 0.219, 5.113], [10.055, 7.544, 7.642], [9.935, 10.354, 6.998], [8.535, 4.157, 4.777], [5.889, 1.66, 10.328], [6.501, 8.881, 0.56], [2.982, 5.222, 3.928], [10.397, 2.615, 1.518], [9.867, 9.347, 9.784], [7.896, 7.605, 9.34], [1.606, 2.835, 7.867], [5.816, 6.454, 0.032], [9.298, 5.216, 0.142], [2.763, 5.849, 10.107], [4.995, 0.004, 1.229], [7.162, 10.773, 6.882], [8.723, 1.948, 3.252], [0.009, 10.672, 1.237], [4.199, 9.409, 9.631], [10.381, 9.173, 3.489]], "Si": [[8.931, 6.939, 6.604], [1.745, 6.798, 10.858], [4.568, 5.345, 4.317], [3.989, 0.773, 6.291], [0.302, 9.266, 2.115], [9.662, 0.316, 5.655], [6.577, 1.4, 6.989], [6.538, 2.833, 9.414], [0.558, 3.986, 7.506]], "Zr": [[9.409, 7.261, 10.714], [7.223, 5.075, 0.725]]}}, "structure_relaxed_by_dft": {"cubic_cell_side_angstrom": 10.848, "positions_angstrom": {"Al": [[5.097, 0.302, 3.154], [0.796, 6.982, 8.127], [8.676, 9.395, 3.378], [0.101, 10.585, 10.232], [9.387, 1.045, 1.795], [2.766, 9.598, 8.455]], "Hf": [[5.901, 8.097, 9.54], [10.22, 2.798, 4.309], [6.929, 0.024, 0.335], [1.044, 4.097, 1.751], [9.723, 3.043, 10.435], [3.101, 2.92, 3.902], [3.899, 7.284, 6.697], [8.562, 3.651, 6.816], [1.897, 2.079, 9.666], [8.608, 9.406, 8.156], [8.821, 5.888, 3.503], [6.988, 2.945, 3.798], [6.155, 7.901, 2.231], [3.253, 9.823, 0.59], [4.341, 2.188, 0.976], [2.908, 7.306, 3.011], [6.557, 9.406, 5.403], [4.496, 5.007, 9.876]], "O": [[5.059, 3.818, 4.016], [5.684, 3.95, 8.636], [10.771, 0.837, 4.546], [1.651, 6.205, 1.561], [3.113, 10.494, 7.015], [9.171, 1.833, 6.048], [5.436, 4.016, 0.642], [1.91, 9.112, 2.368], [4.153, 8.263, 1.735], [7.358, 4.59, 2.651], [0.384, 6.71, 9.869], [8.524, 1.348, 0.261], [3.122, 7.785, 4.868], [5.054, 6.448, 3.218], [5.277, 8.628, 6.705], [10.5, 8.038, 1.253], [10.626, 3.867, 6.046], [8.282, 10.369, 1.964], [7.454, 2.145, 8.171], [4.78, 6.687, 8.533], [8.233, 5.576, 7.116], [3.174, 1.968, 5.616], [6.777, 2.511, 5.812], [9.992, 3.738, 8.398], [2.059, 8.348, 10.77], [3.653, 1.29, 2.941], [3.563, 3.118, 10.044], [9.563, 6.686, 5.137], [7.629, 7.99, 3.795], [1.701, 10.564, 9.456], [1.22, 5.43, 7.523], [8.401, 10.401, 4.783], [7.069, 10.074, 9.329], [2.774, 0.98, 0.406], [6.117, 1.683, 2.535], [1.181, 3.086, 3.577], [2.221, 8.001, 7.835], [7.889, 8.21, 6.583], [2.971, 3.496, 1.823], [7.981, 6.851, 1.596], [5.842, 9.551, 3.418], [10.375, 4.933, 2.94], [7.716, 3.594, 10.177], [0.918, 3.649, 10.602], [10.737, 1.413, 9.773], [4.833, 5.75, 5.826], [5.026, 1.342, 7.427], [5.073, 0.209, 5.107], [10.051, 7.542, 7.622], [9.932, 10.345, 6.963], [8.491, 4.155, 4.769], [5.874, 1.649, 10.312], [6.484, 8.859, 0.536], [2.96, 5.229, 3.924], [10.384, 2.598, 1.538], [9.837, 9.334, 9.767], [7.878, 7.606, 9.291], [1.597, 2.81, 7.845], [5.806, 6.441, 0.016], [9.288, 5.202, 0.151], [2.76, 5.847, 10.13], [4.987, 10.84, 1.227], [7.167, 10.739, 6.865], [8.67, 1.951, 3.233], [0.012, 10.652, 1.234], [4.181, 9.386, 9.617], [10.366, 9.148, 3.494]], "Si": [[8.933, 6.928, 6.586], [1.721, 6.796, 0.005], [4.548, 5.342, 4.312], [3.985, 0.757, 6.283], [0.308, 9.251, 2.117], [9.65, 0.328, 5.615], [6.57, 1.383, 6.975], [6.522, 2.819, 9.39], [0.553, 3.968, 7.485]], "Zr": [[9.372, 7.256, 10.689], [7.204, 5.063, 0.718]]}}, "run_times": ["melt and quench on the learned potential PET-MAD-S 1.6 (with VASP's single points, to correct its pressure), 6 runs (97 to 103 atoms): 6,548 to 10,581 s each on 4 vCPUs (AMD EPYC).", "r²SCAN+rVV10 relaxation in VASP, 6 runs (97 to 103 atoms): 304 to 579 s each on 16 vCPUs (AMD EPYC, Intel Xeon).", "r²SCAN response to a field in VASP, 4 runs (97 to 102 atoms): 880 to 1,680 s each on 16 vCPUs (AMD EPYC, Intel Xeon).", "r²SCAN+rVV10 force constants in VASP, 4 runs (97 to 102 atoms): 529 to 699 s each on 16 vCPUs (AMD EPYC).", "r²SCAN+rVV10 elastic constants in VASP, 6 runs (97 to 103 atoms): 734 to 1,731 s each on 16 vCPUs (AMD EPYC, Intel Xeon).", "HSE06 levels in VASP, 4 runs (97 to 102 atoms): 211 to 293 s each on 16 vCPUs (AMD EPYC).", "r²SCAN optical spectrum in VASP, 4 runs (97 to 102 atoms): 480 to 730 s each on 16 vCPUs (AMD EPYC, Intel Xeon)."]}